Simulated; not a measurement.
{"formula": "NaTl2AsCl6", "space_group": "R-3", "property": "refractive index and optical absorption", "method": {"name": "r²SCAN+rVV10 by independent particles, moved to HSE06's gap, without excitons, local fields, phonons or spin–orbit coupling", "program": "dft", "known_error": "In our tests on 54 crystals with direct gaps over 1.2 eV, it missed the refractive index measured below the gap by 3% on average, while Abbe numbers were about a quarter too high, and absorption near the edge was often only half the measured."}, "notes": ["If p, d or f levels of Tl form a band edge, spin–orbit coupling mixes them, which can shrink the spread between polarisations.", "The onsets rest on HSE06's gap, which is too narrow in such halides, and leave out excitons, which lower a real edge and so take back part of that error. In our tests on five, that gap lay from 1.5 eV under the measured edge of absorption to 0.3 above it.", "In our tests on five halides of Tl or Pb, HSE06's gap with the coupling was 0.4 to 1.0 eV narrower than the measured one.", "Coordinates of k are in the reciprocal axes of the conventional cell.", "The remaining notes are on the crystal's structure and ground state.", "Without spin–orbit coupling, the gap in r²SCAN+rVV10 of a halide of Tl or Pb is typically about 10% too narrow."], "values": {"refractive_index_at_long_wavelengths": 2.07, "electronic_permittivity": 4.29, "refractive_index_at_589_nm": 2.15, "birefringence_at_long_wavelengths": 0.006, "birefringence_at_589_nm": 0.003, "abbe_number": 18, "onset_of_direct_absorption_at_1_per_μm_eV": 4.18, "onset_above_band_gap_eV": 0.11, "onset_of_direct_absorption_at_10_per_μm_eV": 4.31, "direct_absorption_at_589_nm_per_μm": 0, "efficiency_of_an_ideal_solar_cell_0.5_μm_thick_by_direct_absorption_percent": 0.0}, "structure": {"cell": {"a": 7.335, "c": 17.059}, "sites": [["Na", "3a", 0, 0, 0], ["Tl", "6c", 0, 0, 0.2542], ["As", "3b", 0, 0, 0.5], ["Cl", "18f", 0.0206, 0.4465, 0.25]], "relaxed_in": "r²SCAN+rVV10", "starting_structure": "a calculated one from the Alexandria database"}, "ground_state": {"method": "r²SCAN+rVV10", "program": "dft", "energy_above_hull_meV_per_atom": 30, "magnetic_order": "none"}, "notes_on_the_results": {"notes": ["Every transition is moved up by 0.61 eV, which makes the least direct gap 4.17 eV, as in HSE06. The band gap in HSE06 is 4.07 eV, and without phonons nothing is absorbed between the two.", "The transition across r²SCAN+rVV10's least direct gap, at the zone-boundary point k = (0, 0, 1.5), is allowed: its Kane energy 2|p|²/m is 1.55 eV, as a mean over polarisations (0.00 across c and 4.7 along c).", "Some polarisation reaches 1 per μm at 4.17 eV, and at 4.26 eV all of them do, a spread of 0.09 eV. By axis, it is first reached at 4.26 eV across c and 4.17 eV along c.", "Up to 11 eV, the mean ε₂, smoothed by 0.1 eV, has peaks of 5.5 at 5.0 eV and 10 at 6.9 eV."]}, "run_times": {"this_property": ["HSE06 single point with band energies (10 atoms, 3×3×3 k-mesh, bands at 4 k-points): 27 s on 16 vCPUs (Intel Xeon).", "r²SCAN+rVV10 single point with independent-particle optics (10 atoms, 4×4×4 k-mesh, 94 bands, k·p interpolation between the k-points): 67 s on 4 vCPUs (Intel Xeon).", "r²SCAN+rVV10 single point with independent-particle optics (10 atoms, 4×4×4 k-mesh, 1 k-point for the optics, 25 empty bands): 25 s on 4 vCPUs (Intel Xeon).", "Together these used 13 vCPU-minutes."]}}